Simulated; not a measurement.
{"series": "Permittivity and gap: perovskite LaLuO₃, as a (hkl) film at −2% biaxial strain", "what_changes": "the film's plane", "about": "These values are gathered from the members' own records, and the series may have further members that aren't given here. A pair of members is compared in the methods that have both. The methods disagree on it if two put it in opposite orders, each by more than any stated margin, and it's otherwise too close to tell if one is within that margin. Signs are counted likewise. A percentage is null where the mean size is within the margin. Agreement between methods doesn't show that they're right.", "quantities": [{"quantity": "1000 over the static permittivity normal to the film", "methods_and_checks": ["DFT in VASP at 0 K, in small ordered cells, from structures that the learned potential PET-MAD proposed. Each functional has its own relaxations. A ferroelectric cell's permittivity is that of one frozen domain. So a dopant or strain that makes it more polar can lower it here, and yet raise it at room temperature, by bringing the Curie point nearer. No such permittivity has a check against measurements. Of the checks against measurements that bear on such cells, r²SCAN+rVV10 passed 2 and missed 1, as the members' records say."], "members": [{"member": "(001)", "r²SCAN+rVV10": 32.0, "PBEsol": 30.3, "LDA": 32.1}, {"member": "(110)", "r²SCAN+rVV10": 39.5, "PBEsol": 38.3, "LDA": 40.5}, {"member": "(111)", "r²SCAN+rVV10": 35.5, "PBEsol": 32.9, "LDA": 35.6}], "agreement": {"margin": 0.5, "all methods": {"on_each_member's_sign": {"agree": 3, "disagree": 0}, "on_each_pair's_order": {"agree": 3, "disagree": 0}}, "PBEsol against r²SCAN+rVV10": {"on_each_member's_sign": {"agree": 3, "disagree": 0}, "on_each_pair's_order": {"agree": 3, "disagree": 0}, "mean_difference": -1.83, "mean_absolute_difference_as_percent_of_the_mean_size": 5.1, "mean_absolute_difference_in_changes_between_members_as_percent_of_their_mean_size": 18.7}, "LDA against r²SCAN+rVV10": {"on_each_member's_sign": {"agree": 3, "disagree": 0}, "on_each_pair's_order": {"agree": 3, "disagree": 0}, "mean_difference": 0.4, "mean_absolute_difference_as_percent_of_the_mean_size": 1.1, "mean_absolute_difference_in_changes_between_members_as_percent_of_their_mean_size": 12.0}}}, {"quantity": "1000 over the mean static permittivity", "methods_and_checks": ["DFT in VASP at 0 K, in small ordered cells, from structures that the learned potential PET-MAD proposed. Each functional has its own relaxations. A ferroelectric cell's permittivity is that of one frozen domain. So a dopant or strain that makes it more polar can lower it here, and yet raise it at room temperature, by bringing the Curie point nearer. No such permittivity has a check against measurements. Of the checks against measurements that bear on such cells, r²SCAN+rVV10 passed 2 and missed 1, as the members' records say."], "members": [{"member": "(001)", "r²SCAN+rVV10": 35.6, "PBEsol": 32.5, "LDA": 34.3}, {"member": "(110)", "r²SCAN+rVV10": 36.9, "PBEsol": 34.2, "LDA": 36.5}, {"member": "(111)", "r²SCAN+rVV10": 36.9, "PBEsol": 34.4, "LDA": 36.6}], "agreement": {"margin": 0.5, "all methods": {"on_each_member's_sign": {"agree": 3, "disagree": 0}, "on_each_pair's_order": {"agree": 2, "disagree": 0, "too_close_to_tell": 1}}, "PBEsol against r²SCAN+rVV10": {"on_each_member's_sign": {"agree": 3, "disagree": 0}, "on_each_pair's_order": {"agree": 2, "disagree": 0, "too_close_to_tell": 1}, "mean_difference": -2.77, "mean_absolute_difference_as_percent_of_the_mean_size": 7.6, "mean_absolute_difference_in_changes_between_members_as_percent_of_their_mean_size": 46.2}, "LDA against r²SCAN+rVV10": {"on_each_member's_sign": {"agree": 3, "disagree": 0}, "on_each_pair's_order": {"agree": 2, "disagree": 0, "too_close_to_tell": 1}, "mean_difference": -0.667, "mean_absolute_difference_as_percent_of_the_mean_size": 1.8, "mean_absolute_difference_in_changes_between_members_as_percent_of_their_mean_size": 76.9}}}, {"quantity": "the permittivity between fields of ±1 MV/cm normal to the film", "methods_and_checks": ["DFT in VASP at 0 K, in small ordered cells, from structures that the learned potential PET-MAD proposed. Each functional has its own relaxations. For such cells it has no check against measurements."], "members": [{"member": "(001)", "r²SCAN+rVV10": 31.6, "PBEsol": 33.1, "LDA": 31.4}, {"member": "(110)", "r²SCAN+rVV10": 25.3, "PBEsol": 26.4, "LDA": 24.7}, {"member": "(111)", "r²SCAN+rVV10": 28.2, "PBEsol": 30.6, "LDA": 28.4}], "agreement": {"margin": 0.9, "all methods": {"on_each_member's_sign": {"agree": 3, "disagree": 0}, "on_each_pair's_order": {"agree": 3, "disagree": 0}}, "PBEsol against r²SCAN+rVV10": {"on_each_member's_sign": {"agree": 3, "disagree": 0}, "on_each_pair's_order": {"agree": 3, "disagree": 0}, "mean_difference": 1.67, "mean_absolute_difference_as_percent_of_the_mean_size": 5.9, "mean_absolute_difference_in_changes_between_members_as_percent_of_their_mean_size": 20.6}, "LDA against r²SCAN+rVV10": {"on_each_member's_sign": {"agree": 3, "disagree": 0}, "on_each_pair's_order": {"agree": 3, "disagree": 0}, "mean_difference": -0.2, "mean_absolute_difference_as_percent_of_the_mean_size": 1.2, "mean_absolute_difference_in_changes_between_members_as_percent_of_their_mean_size": 12.7}}}, {"quantity": "the gap, in eV", "methods_and_checks": ["DFT in VASP at 0 K, in small ordered cells, from structures that the learned potential PET-MAD proposed. Each functional has its own relaxations, but for the hybrids and any G₀W₀, which are on the r²SCAN+rVV10 structures. Of the checks against measurements that bear on such cells, HSE06 passed 1 and missed none, as the members' records say."], "members": [{"member": "(001)", "r²SCAN+rVV10": 5.12, "PBEsol": 4.51, "LDA": 4.45, "HSE06": 6.53, "dielectric-dependent hybrid": 6.91}, {"member": "(110)", "r²SCAN+rVV10": 5.1, "PBEsol": 4.48, "LDA": 4.42, "HSE06": 6.54, "dielectric-dependent hybrid": 6.93}, {"member": "(111)", "r²SCAN+rVV10": 5.11, "PBEsol": 4.49, "LDA": 4.43, "HSE06": 6.52, "dielectric-dependent hybrid": 6.9}], "agreement": {"margin": 0.02, "all methods": {"on_each_member's_sign": {"agree": 3, "disagree": 0}, "on_each_pair's_order": {"agree": 0, "disagree": 0, "too_close_to_tell": 3}}, "PBEsol against r²SCAN+rVV10": {"on_each_member's_sign": {"agree": 3, "disagree": 0}, "on_each_pair's_order": {"agree": 0, "disagree": 0, "too_close_to_tell": 3}, "mean_difference": -0.617, "mean_absolute_difference_as_percent_of_the_mean_size": 12.1, "mean_absolute_difference_in_changes_between_members_as_percent_of_their_mean_size": null}, "LDA against r²SCAN+rVV10": {"on_each_member's_sign": {"agree": 3, "disagree": 0}, "on_each_pair's_order": {"agree": 0, "disagree": 0, "too_close_to_tell": 3}, "mean_difference": -0.677, "mean_absolute_difference_as_percent_of_the_mean_size": 13.2, "mean_absolute_difference_in_changes_between_members_as_percent_of_their_mean_size": null}, "HSE06 against r²SCAN+rVV10": {"on_each_member's_sign": {"agree": 3, "disagree": 0}, "on_each_pair's_order": {"agree": 0, "disagree": 0, "too_close_to_tell": 3}, "mean_difference": 1.42, "mean_absolute_difference_as_percent_of_the_mean_size": 27.8, "mean_absolute_difference_in_changes_between_members_as_percent_of_their_mean_size": null}, "dielectric-dependent hybrid against r²SCAN+rVV10": {"on_each_member's_sign": {"agree": 3, "disagree": 0}, "on_each_pair's_order": {"agree": 0, "disagree": 0, "too_close_to_tell": 3}, "mean_difference": 1.8, "mean_absolute_difference_as_percent_of_the_mean_size": 35.3, "mean_absolute_difference_in_changes_between_members_as_percent_of_their_mean_size": null}}}]}